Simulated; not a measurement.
{"formula": "Ba3BiO", "space_group": "Pm-3m", "property": "electric field gradients and quadrupole couplings", "method": {"name": "r²SCAN+rVV10", "program": "dft", "known_error": "In our tests on 74 crystals, 83 quadrupole couplings of various elements lay typically 10% from the measured ones, and within 25% four times in five, though small ones can be far off."}, "notes": ["The gradients are for atoms at rest. Vzz is the tensor's principal value of largest size. A coupling is the size of eQVzz/h, for the isotope's tabulated quadrupole moment Q (Stone, IAEA, INDC(NDS)-0833, 2021).", "Spin–orbit coupling is left out, which can move the gradients at and beside Bi. In our tests it moved some heavy elements' by next to nothing, and Bi's in Bi₂Se₃ by over half."], "structure": {"cell": {"a": 5.412}, "sites": [["Ba", "3c", 0, 0.5, 0.5], ["Bi", "1a", 0, 0, 0], ["O", "1b", 0.5, 0.5, 0.5]], "relaxed_in": "r²SCAN+rVV10", "starting_structure": "a calculated one from the Alexandria database"}, "values": {"sites": {"Ba": {"Vzz_1e21_V_per_m2": -16.6, "asymmetry": 0.0, "Vzz_axis": "along ⟨100⟩ (towards a neighbouring O)", "isotope": "137Ba", "quadrupole_coupling_size_MHz": 95.0, "highest_NQR_line_MHz": 47.5}, "Bi": {"Vzz_1e21_V_per_m2": 0.0}, "O": {"Vzz_1e21_V_per_m2": 0.0}}}, "ground_state": {"method": "r²SCAN+rVV10", "program": "dft", "energy_above_hull_meV_per_atom": 25, "magnetic_order": "none"}, "notes_on_the_results": {"notes": ["Among the atoms of Ba, Vzz lies along 3 different directions."]}, "run_times": {"this_property": ["r²SCAN+rVV10 single point with electric field gradients, 2 runs (5 atoms): 7 s (1,372 k-points) and 10 s (2,916 k-points) on 4 vCPUs (AMD EPYC)."]}}